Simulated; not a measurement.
{"formula": "WPd2Au", "space_group": "P4/mmm", "property": "electric field gradients and quadrupole couplings", "method": {"name": "r²SCAN", "program": "our DFT code", "known_error": "These runs use's own PAW data, which differ from the ground state's."}, "notes": ["The gradients are for atoms at rest. Vzz is the tensor's principal value of largest size. A coupling is the size of eQVzz/h, for the isotope's tabulated quadrupole moment Q (Stone, IAEA, INDC(NDS)-0833, 2021).", "Spin–orbit coupling is left out, which can move the gradients at and beside W and Au. In our tests it moved some heavy elements' by next to nothing, and Bi's in Bi₂Se₃ by over half.", "We haven't compared a gradient at W with measurement, so the known error doesn't cover it."], "caution": "Some of these results are doubtful; see the notes after them.", "values": {"sites": {"W": {"Vzz_1e21_V_per_m2": 4.13, "asymmetry": 0.0}, "Pd": {"Vzz_1e21_V_per_m2": -0.81, "asymmetry": 0.0, "isotope": "105Pd", "quadrupole_coupling_size_MHz": 13.0, "highest_NQR_line_MHz": 3.89}, "Au": {"Vzz_1e21_V_per_m2": 12.2, "asymmetry": 0.0, "Vzz_axis": "along c", "isotope": "197Au", "quadrupole_coupling_size_MHz": 161, "highest_NQR_line_MHz": 80.6}}}, "structure": {"cell": {"a": 2.781, "c": 8.088}, "sites": [["W", "1a", 0, 0, 0], ["Pd", "2h", 0.5, 0.5, 0.2352], ["Au", "1b", 0, 0, 0.5]], "relaxed_in": "r²SCAN", "starting_structure": "a calculated one from the Alexandria database"}, "ground_state": {"method": "r²SCAN", "program": "our DFT code", "energy_above_hull_meV_per_atom": 26, "magnetic_order": "none"}, "notes_on_the_results": {"notes": ["By Löwdin's projections in our DFT code, Au's d orbitals hold 9.73 electrons, and dxy + dx²−y² − (dxz + dyz)/2 − dz² is 0.00, with z along the axis of Vzz. These counts move charge from anions to cations, so they compare only between sites with like neighbours, and to about 0.03 electron. A positive imbalance makes Vzz more positive, but uneven p orbitals, which aren't counted, often outweigh it.", "The gradient at Pd is what is left of large parts that cancel. In our repeats of gradients over 0.3 × 10²¹ V/m² that passed our other checks, our DFT code's and VASP's sizes differed by over a quarter at 3 of 36 sites of Pd.", "The gradient at Au is less sure than the known error says. Those of linear gold(I) were 11 to 38% too small, and those of square-planar gold(III) up to 1.9 mm/s off, most of all where the measured one is near zero.", "At W and Pd, a coarser mesh of k-points may change the gradient by up to a quarter, or by 0.04 × 10²¹ V/m² where it is small."]}, "run_times": {"this_property": ["Our DFT code, r²SCAN single point with electric field gradients (4 atoms, 15,680 k-points): 2.5 min on 4 vCPUs (Intel Xeon).", "Our DFT code, r²SCAN single point with electric field gradients on a coarser k-mesh as a check (4 atoms, 6,174 k-points): 35 s on 4 vCPUs (Intel Xeon).", "Our DFT code, r²SCAN single point (4 atoms, 3,380 k-points): 20 s on 4 vCPUs (AMD EPYC).", "Together these used 14 vCPU-minutes."]}}